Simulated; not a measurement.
{"formula": "TaNi5Pt6", "space_group": "Cmmm", "property": "relaxed structure and formation energy", "method": {"name": "r²SCAN", "program": "dft", "known_error": "On magnetic metals in our tests, it missed measured formation enthalpies by 0.08 eV per atom and volumes by 2% on average. Its competing phases and elements may have used any of our builds. Put on one zero, their energies agreed within 0.13 meV per atom in nine of ten, but about one magnetic run in fifty ended in another state."}, "notes": ["A learned potential took the relaxation's first steps, and DFT finished it. No distortion of lower symmetry was looked for, except any that an order of spins or orbitals brings, so the crystal may be unstable against one.", "The values with spin–orbit coupling rest on a further run, with no atom moved and the spins started along c. All the others leave it out.", "The hull is built from a list of measured and predicted phases of these elements, in the same method. Most of those were relaxed by a learned potential and then loosely by DFT, which in a few left the potential's cell as it was.", "In our tests the cohesive energies of 22 transition metals missed by 0.4 eV per atom on average, and a compound carries its elements' errors in proportion.", "The states at the Fermi level are averaged over about 0.1 eV.", "A label such as Ni1 counts that element's sites, in the structure's order.", "The formation energy is relative to bcc Ta, ferromagnetic fcc Ni and fcc Pt.", "Our list of phases has no other structure of this formula, so none was compared.", "r²SCAN can give a metal moments that are too large, or that the real one lacks, and can choose the wrong order."], "structure": {"cell": {"a": 3.854, "b": 11.509, "c": 7.358}, "sites": [["Ta", "2a", 0, 0, 0], ["Ni", "2d", 0, 0, 0.5], ["Ni", "4i", 0, 0.3333, 0], ["Ni", "4j", 0, 0.3399, 0.5], ["Pt", "4l", 0, 0.5, 0.2497], ["Pt", "8n", 0, 0.1686, 0.2544]], "relaxed_in": "r²SCAN", "before_relaxation": {"source": "a calculated one from the Open Quantum Materials Database", "space_group": "Cmmm", "cell": {"a": 3.881, "b": 11.56, "c": 7.427}, "sites": [["Ta", "2a", 0, 0, 0], ["Ni", "2d", 0, 0, 0.5], ["Ni", "4i", 0, 0.3337, 0], ["Ni", "4j", 0, 0.3384, 0.5], ["Pt", "4l", 0, 0.5, 0.2511], ["Pt", "8n", 0, 0.1684, 0.2538]]}}, "values": {"formation_energy_eV_per_atom": -0.325, "energy_above_hull_meV_per_atom": 6, "cohesive_energy_eV_per_atom": 5.77, "band_gap_eV": 0.0, "states_at_fermi_level_per_eV_per_atom": 0.78, "unenhanced_sommerfeld_coefficient_mJ_per_K2_per_mol_of_atoms": 1.84, "density_g_per_cm3": 16.74, "volume_Å3_per_atom": 13.6, "magnetic_order": "ferromagnetic", "kind_of_order_is_decided_in_this_method": true, "net_moment_μB_per_formula_unit": 4.63, "formation_energy_with_spin_orbit_eV_per_atom": -0.317, "band_gap_with_spin_orbit_eV": 0.0, "states_at_fermi_level_with_spin_orbit_per_eV_per_atom": 0.82, "dimensions_of_bonding": 3, "is_polar": false, "nearest_neighbours_Å": {"Ni–Pt": 2.61, "Ta–Pt": 2.66}, "neighbours": {"Ta": "8 Pt (4 at 2.66 and 4 at 2.70 Å) and 4 Ni at 2.72 Å [cuboctahedron]", "Ni1": "8 Pt (4 at 2.65 and 4 at 2.67 Å) and 4 Ni at 2.67 Å [cuboctahedron]", "Ni2": "8 Pt (4 at 2.66 and 4 at 2.69 Å), 2 Ni at 2.72 Å and 2 Ta at 2.72 Å [cuboctahedron]", "Ni3": "8 Pt (2 at 2.61, 4 at 2.64 and 2 at 2.67 Å) and 4 Ni (2 at 2.67 and 2 at 2.83 Å) [cuboctahedron]", "Pt1": "6 Ni (2 at 2.61, 2 at 2.66 and 2 at 2.67 Å), 2 Ta at 2.66 Å and 4 Pt at 2.74 Å [cuboctahedron]", "Pt2": "7 Ni at 2.64 to 2.69 Å, 4 Pt (2 at 2.69 and 2 at 2.74 Å) and 1 Ta at 2.70 Å [cuboctahedron]"}, "shortest_distances_of_other_pairs_Å": {"Ta–Ta": 3.85}, "lowest_mixture_of_other_formulas": [{"formula": "TaNiPt4", "space_group": "Cmmm", "share_of_atoms": 0.5, "formation_energy_eV_per_atom": -0.56, "structure_is_by_analogy": true}, {"formula": "Ni3Pt", "space_group": "Pm-3m", "share_of_atoms": 0.333, "formation_energy_eV_per_atom": -0.09, "structure_is_from": "the Materials Project"}, {"formula": "NiPt", "space_group": "P4/mmm", "share_of_atoms": 0.167, "formation_energy_eV_per_atom": -0.132, "structure_is_from": "the Materials Project"}], "energy_above_that_mixture_meV_per_atom": 6}, "notes_on_the_results": {"notes": ["The relaxed crystal is itself among the listed phases, one from OQMD."]}, "run_times": {"relaxation_and_ground_state": ["The learned potential PET-OMat, first guess at the structure, which DFT may not use (12 atoms): 9 s on 4 vCPUs (AMD EPYC).", "r²SCAN single point, 2 runs (12 atoms): 16 s (300 k-points, light settings) and 19 s (48 k-points, spin-polarised) on 4 vCPUs (AMD EPYC).", "r²SCAN single point, 29 runs (spin-polarised): from 11 s (12 atoms, 320 k-points, light settings) to 2.1 min (48 atoms, 72 k-points, light settings) on 16 vCPUs (AMD EPYC), summing to 21 min.", "r²SCAN relaxation, 4 runs (spin-polarised): from 20 s (12 atoms, 240 k-points, 5 steps) to 3.3 min (24 atoms, 120 k-points, 8 steps) on 16 vCPUs (AMD EPYC), summing to 8.8 min.", "r²SCAN single point with band energies (12 atoms, 600 k-points, bands at 244 k-points, spin-polarised): 43 s on 16 vCPUs (AMD EPYC).", "r²SCAN single point with density of states (12 atoms, 108 k-points, 864-point k-mesh for the density of states, spin-polarised): 22 s on 16 vCPUs (AMD EPYC).", "r²SCAN+SOC single point with density of states (12 atoms, 108 k-points, 864-point k-mesh for the density of states): 72 s on 16 vCPUs (AMD EPYC).", "Together these used 8.5 vCPU-hours."]}}